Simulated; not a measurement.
{"formula": "CaMoO4", "space_group": "I4_1/a", "property": "point defect", "of": {"defect": "C on O's site"}, "method": {"name": "HSE06 supercell at one k-point, with the atoms relaxed from where r²SCAN left them after a search in PBEsol, and corrected for its size, with r²SCAN's changes of energy in a larger supercell of 144 atoms", "program": "VASP 6.6.1, with our DFT code for the band gap and the permittivities, and pydefect 0.10.1 for the correction", "known_error": "Only two deep acceptors' levels were checked, which were 0.06 and 0.13 eV deeper than measured; those tests had no larger supercell and no relaxation in the hybrid."}, "notes": ["Charges from +4 to −2 were calculated, in a supercell of 60 atoms whose images lie 10.0 Å apart. There, at one mean-value k-point, away from Γ, VASP relaxed 54 defect structures with PBEsol, and then, with r²SCAN, the best at each charge that the defect held. A relaxation stops, often at its first step in the second functional, once it is predicted to gain under 4 meV more in the first or 8 meV in the second, and that gain is counted. One that runs out of steps may have up to 50 meV left. The size correction (after Kumagai and Oba) uses a static permittivity of 9.5 to 11.6 by axis.", "The remaining notes are on the crystal's structure and ground state.", "In a wide-gap oxide of Ti, V, Nb, Ta, Mo or W, the gap in r²SCAN is typically 0 to 15% below the measured edge of absorption, by our tests."], "caution": "Some of these results are doubtful; see the notes after them.", "structure": {"origin_choice": 2, "cell": {"a": 5.226, "c": 11.382}, "sites": [["Ca", "4a", 0, 0.25, 0.125], ["Mo", "4b", 0, 0.25, 0.625], ["O", "16f", 0.1505, 0.0075, 0.7098]], "relaxed_in": "r²SCAN", "starting_structure": "a measured one from the Crystallography Open Database"}, "values": {"host_band_gap_eV": 5.06, "stable_charges": [4, 3, 2, 1, 0, -2], "further_charges_may_be_stable": true, "transition_levels": [{"charges": "+4/+3", "above_valence_band_eV": 2.36, "below_conduction_band_eV": 2.7}, {"charges": "+3/+2", "above_valence_band_eV": 2.52, "below_conduction_band_eV": 2.54}, {"charges": "+2/+1", "above_valence_band_eV": 3.09, "below_conduction_band_eV": 1.97}, {"charges": "+1/0", "above_valence_band_eV": 3.22, "below_conduction_band_eV": 1.85}, {"charges": "0/-2", "above_valence_band_eV": 3.8, "below_conduction_band_eV": 1.26}]}, "ground_state": {"method": "r²SCAN", "program": "our DFT code", "energy_above_hull_meV_per_atom": 0, "magnetic_order": "none"}, "notes_on_the_results": {"notes": ["VASP then relaxed the perfect cell and seven of the defect's structures in HSE06, on the same lattice. The perfect cell's atoms moved by up to 0.02 Å, which gained 0.24 eV, and the defect's structures were given the same moves beforehand. The valence-band top is the perfect cell's highest level, moved by r²SCAN's step from its k-point to the true top. The gap of 5.06 eV is HSE06's by our DFT code on r²SCAN's structure, plus the 0.18 eV by which relaxing widened it at the cell's k-point.", "With r²SCAN, VASP also relaxed the states that are stable or nearly so in a larger supercell, of 144 atoms whose images lie 12.5 Å apart, and corrected them likewise. That changed their energies by +0.44 eV at +4, +0.57 eV at +3, +0.09 eV at +2, +0.01 eV at +1, −0.01 eV at 0, +0.02 eV at −1 and −0.01 eV at −2. HSE06 wasn't run in that cell, and its energies at those charges are given the same changes. A still larger cell might move a level by up to as much again, either way.", "As the Fermi level rises through the gap, the defect's charge goes from +4 to +3, then +2, then +1, then 0, then −2. (+4/+3) lies 2.36 eV above the valence-band top and 2.70 eV below the conduction-band bottom. (+3/+2) lies 2.52 eV above the valence-band top and 2.54 eV below the conduction-band bottom. (+2/+1) lies 3.09 eV above the valence-band top and 1.97 eV below the conduction-band bottom. (+1/0) lies 3.22 eV above the valence-band top and 1.85 eV below the conduction-band bottom. (0/−2) lies 3.80 eV above the valence-band top and 1.26 eV below the conduction-band bottom. It takes more than one electron at once, but there the charge −1 lies 0.07 eV higher, so near that a negative U isn't shown.", "Counting from the valence-band top, the study from r²SCAN's energies, in HSE06's gap of 4.88 eV on r²SCAN's structure, has (+4/+2) at 2.21 eV; (+2/+1) at 2.76 eV; (+1/0) at 3.17 eV; (0/−1) at 3.57 eV; (−1/−2) at 3.72 eV.", "At a charge of −2, it has 1 Mo at 1.77 Å, where O had 1 Mo at 1.76 Å, and lies 0.4 Å off the site. At a charge of 0, it has 1 O at 1.42 Å and 1 Mo at 1.90 Å, where O had 1 Mo at 1.76 Å, and lies 1.1 Å off the site. At a charge of +1, with one unpaired electron and 61% of the atoms' spin on one Mo and one C, it has 1 O at 1.33 Å, where O had 1 Mo at 1.76 Å (of which 1 Mo is now 2.04 Å away), and lies 1.3 Å off the site. At a charge of +2, it has 2 O at 1.38 to 1.48 Å, where O had 1 Mo at 1.76 Å (of which 1 Mo is now 2.05 Å away), and lies 1.6 Å off the site, and one Mo atom has moved 0.8 Å away from the defect's site. At a charge of +3, with one unpaired electron and 79% of the atoms' spin on one Mo, it has 2 O at 1.24 to 1.30 Å, where O had 1 Mo at 1.76 Å (of which 1 Mo is now 1.99 Å away), and lies 1.1 Å off the site, and one O atom has moved 1.7 Å towards the defect's site.", "The defect's own relaxation in HSE06 gained 0.06 eV at +4, 0.06 eV at +3, 0.01 eV at +2, 0.01 eV at +1, 0.02 eV at 0, 0.01 eV at −1 and 0.02 eV at −2.", "At a charge of +3 the defect can capture an electron from the conduction-band bottom, which frees 2.54 eV. Its luminescence isn't settled, since the run at a charge of +2 with the atoms held didn't finish.", "At a charge of +4 at least one starting structure didn't settle, or rearranged the whole cell, and is left out.", "No charge more positive than +4 was calculated, though it may reach one, so a level may be missing. Only the nearest neighbours are listed, so longer bonds may be left out.", "The charges +3 and +1 are stable by 0.08 eV at most, which is within this method's error, so they may not all be stable. In such a compound of Mo, HSE06's gap may be too wide as well as too narrow, and the levels' depths err with it.", "The remaining notes are on the crystal's structure and ground state.", "Learned potentials relaxed some other structures of this formula and put them higher, and DFT didn't calculate them, so one may still be lower."]}, "run_times": {"this_property": ["Our DFT code, r²SCAN single point (12 atoms, 75 k-points): 8 s on 4 vCPUs (AMD EPYC).", "Our DFT code, HSE06 single point with band energies (12 atoms, 32 k-points, bands at 2 k-points): 21 s on 16 vCPUs (AMD EPYC).", "Our DFT code, r²SCAN single point with band energies (12 atoms, 128 k-points, bands at 4 k-points): 6 s on 4 vCPUs (AMD EPYC).", "Our DFT code, r²SCAN DFPT Γ-point phonons, permittivity and Born charges with their ground state (12 atoms, 75 k-points, further k-points of its own for the field's response): 16 s on 16 vCPUs (AMD EPYC).", "pydefect, finite-size charge corrections, 59 runs: 2 to 3 s each on 4 vCPUs, summing to 2.2 min.", "Its runs, timed or not, include those on the perfect crystal, and the semilocal search for the defect's structures."]}}